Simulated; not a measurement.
{"formula": "BaTi6O13", "space_group": "P-1", "property": "band gap under pressure", "method": {"name": "r²SCAN, from cells of slightly less and more volume with the shape and atoms relaxed, at 0 K", "program": "dft", "known_error": "In our tests of r²SCAN on nine mostly stiff crystals without moments, the gap's dE/d ln V was on average 1.0 eV from the measured one and its dE/dP 7 meV per GPa, though a soft crystal's error per GPa can be many times that."}, "notes": ["The remaining notes are on the crystal's structure and ground state.", "In a wide-gap oxide of Ti, V, Nb, Ta, Mo or W, the gap in r²SCAN is typically 0 to 15% below the measured edge of absorption, by our tests."], "caution": "Some of these results are doubtful; see the notes after them.", "structure": {"cell": {"a": 7.481, "b": 7.538, "c": 9.893, "alpha": 72.44, "beta": 74.54, "gamma": 60.99}, "sites": [["Ba", "2i", 0.1756, 0.0313, 0.1307], ["Ti", "2i", 0.092, 0.1554, 0.503], ["Ti", "2i", 0.1812, 0.3716, 0.7517], ["Ti", "2i", 0.255, 0.5079, 0.2793], ["Ti", "2i", 0.2907, 0.5411, 0.981], ["Ti", "2i", 0.3691, 0.7247, 0.5029], ["Ti", "2i", 0.4218, 0.9165, 0.7682], ["O", "2i", 0.0472, 0.4147, 0.3743], ["O", "2i", 0.0628, 0.6754, 0.1405], ["O", "2i", 0.1017, 0.8739, 0.5995], ["O", "2i", 0.1301, 0.5421, 0.8721], ["O", "2i", 0.1909, 0.7116, 0.3767], ["O", "2i", 0.2236, 0.1513, 0.6397], ["O", "2i", 0.2406, 0.8288, 0.8905], ["O", "2i", 0.3317, 0.9899, 0.3875], ["O", "2i", 0.3442, 0.2924, 0.1395], ["O", "2i", 0.3734, 0.1309, 0.853], ["O", "2i", 0.3817, 0.4457, 0.6092], ["O", "2i", 0.4446, 0.5827, 0.117], ["O", "2i", 0.4827, 0.2763, 0.3665]], "relaxed_in": "r²SCAN", "starting_structure": "a measured one from the Crystallography Open Database"}, "values": {"gap_slope_with_pressure_meV_per_GPa": -0.9, "gap_slope_with_log_volume_eV": 0.12, "least_direct_gap_slope_with_log_volume_eV": 0.14, "hydrostatic_bulk_modulus_GPa": 136}, "ground_state": {"method": "r²SCAN", "program": "dft", "energy_above_hull_meV_per_atom": 1, "band_gap_eV": 3.14, "magnetic_order": "none"}, "notes_on_the_results": {"notes": ["With 2% less and more volume (steps of 0.02 in ln V), and the shape and atoms relaxed, the pressure changes by +2.89 and −2.56 GPa, which is a bulk modulus of 136 GPa. Each 1% of volume changes a by 0.37%, b by 0.32% and c by 0.38%, and the angles too.", "The r²SCAN gap changes by −3 meV when squeezed and by +2 meV when stretched, so dE/d ln V is 0.12 eV and dE/dP is −0.9 meV per GPa.", "The least direct gap changes by 0 meV when squeezed and by +5 meV when stretched, so its dE/d ln V is 0.14 eV and its dE/dP is −1.0 meV per GPa. The two sides differ, so that slope is rough.", "A slope of under 1 eV in the volume is within the method's error, so even its sign is unsure."]}, "run_times": {"this_property": ["r²SCAN relaxation in a fixed cell, 9 runs (40 atoms, 90 k-points): from 3.0 min to 11 min (both of those: 12 steps) on 16 vCPUs, summing to 65 min.", "r²SCAN single point with band energies, 3 runs (40 atoms, 3×3×3 k-mesh, bands at 53 k-points): 17 to 25 s each on 16 vCPUs (AMD EPYC), summing to 60 s.", "Together these used 18 vCPU-hours."]}}